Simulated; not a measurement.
{"formula": "Ti2MnIr2AuGa2", "space_group": "Pmm2", "property": "magnetic ground state among collinear orders", "method": {"name": "r²SCAN", "program": "dft", "known_error": "On metals of V to Ni other than oxides and halides in our tests, it told rightly whether a magnet has a net moment or is an antiferromagnet in 82 of 96, made strong magnets' net moments 14% too large on average, and gave moments to 13 of 22 that have no magnetic order. Its competing phases and elements may have used any of our builds. Put on one zero, their energies agreed within 0.13 meV per atom in nine of ten, but about one magnetic run in fifty ended in another state."}, "notes": ["The moments are spins alone, and a site's is that within a sphere whose radius is about 0.4 of its atom's shortest bond.", "A label such as Ti2 counts that element's sites, in the structure's order.", "The values with spin–orbit coupling rest on a further run, with no atom moved and the spins started along c. All the others leave it out.", "Plain r²SCAN's moments in the antiferromagnetic metals that we tested were about right where the measured ones are large, but 1 to 2 μB too high where those are about 2 μB or less. Plain r²SCAN also gives moments, small or large, to many metals that have no magnetic order."], "caution": "Some of these results are doubtful; see the notes after them.", "values": {"magnetic_order": "antiferromagnetic", "kind_of_order_is_decided_in_this_method": true, "net_moment_μB_per_formula_unit": 0.0, "site_moments_μB": {"Ti2": [0.58, -0.58], "Mn": [3.15, -3.15], "Ir1": [0.04, -0.04]}, "with_spin_orbit": {"sizes_of_spin_moments_μB": {"Ti": {"from": 0.01, "to": 0.58}, "Mn": 3.15}}, "without_it_on_the_same_k_points": {"sizes_of_spin_moments_μB": {"Ti": {"from": 0.0, "to": 0.58}, "Mn": 3.15}}, "list_of_orders_from_another_structure_or_filling": [{"order": "the ground state's order (spins opposed in half of the Mn–Mn pairs at 4.01 Å and all at 7.29 Å)", "energy_meV_per_magnetic_atom": -84}, {"order": "spins opposed in half of the Mn–Mn pairs at 4.01 Å and none at 7.29 Å", "energy_meV_per_magnetic_atom": -56}, {"order": "spins opposed in all of the Mn–Mn pairs at 4.01 Å and all at 7.29 Å", "energy_meV_per_magnetic_atom": -48}, {"order": "spins opposed in none of the Mn–Mn pairs at 4.01 Å and all at 7.29 Å", "energy_meV_per_magnetic_atom": -40}, {"order": "parallel spins", "energy_meV_per_magnetic_atom": 0}]}, "structure": {"cell": {"a": 3.867, "b": 4.108, "c": 7.446}, "sites": [["Ti", "1a", 0, 0, 0], ["Ti", "1d", 0.5, 0.5, 0.492], ["Mn", "1b", 0, 0.5, 0.2498], ["Ir", "1b", 0, 0.5, 0.7698], ["Ir", "1c", 0.5, 0, 0.2302], ["Au", "1c", 0.5, 0, 0.7313], ["Ga", "1a", 0, 0, 0.4746], ["Ga", "1d", 0.5, 0.5, 0.0088]], "relaxed_in": "r²SCAN", "starting_structure": "a calculated one from the Open Quantum Materials Database"}, "ground_state": {"method": "r²SCAN", "program": "dft", "energy_above_hull_meV_per_atom": 150}, "notes_on_the_results": {"notes": ["By their coarse meshes of k-points, the list's energies can be several meV off.", "The runs in the list of orders had another structure, spin state or filling of the orbitals than the ground state, so their energies don't measure the coupling of its spins.", "The crystal's relaxation began in space group P-4m2 with 8 atoms in the primitive cell, and didn't keep that symmetry.", "Spins are parallel out to 3.87 Å, and opposed in all of the Mn–Mn pairs at 4.11 Å and in all at 5.64 Å. The spins form alternating (011) layers, 3.6 Å apart. In the usual tetragonal axes of the undistorted crystal, they are (101) layers.", "This is the lowest state found from 12 collinear starts. The list's distances and energies, per Mn, are from rougher runs with fewer k-points, on the structure to which parallel spins first relaxed. With the two compared states relaxed and with the full k-points, this state lies 99 meV per Mn below the state whose large Mn spins are parallel. The list leaves out further states, from −32 up.", "Parallel spins gain 44 meV per Mn by a distortion that changes the crystal's symmetry, to which an opposed order led, and the comparison allows for that."]}}